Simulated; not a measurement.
{"material": "amorphous LaAlO₃", "defect": "Zr in place of Al", "method": "These results are calculated by density functional theory, in the hybrid HSE06 unless a key names another functional. The film is modelled by 6 periodic cells, with no surface, which were chosen from 8 for a low energy and a wide gap. First the learned potential PET-MAD-S 1.6 quenched them from the melt at about 60 K/ps, with springs to keep hot anions from pairing. r²SCAN then aged each by keeping whichever of over 100 local disturbances lowered it, and r²SCAN+rVV10 relaxed it to zero stress. Plain r²SCAN then relaxed its atoms once more. Each site is a random Al atom of a cell. The film only relaxes about the defect, and isn't melted or annealed with it, so an impurity that was there during growth may be bonded otherwise. Our plane-wave PAW DFT code relaxed each charge at fixed volume and spin, first in r²SCAN (500 eV) from distorted starts and from the neighbouring charges' structures, and then in HSE06 (450 eV) from the best of those, at the k-point (¼, ¼, ¼), with Γ too for the band edges. Spin–orbit coupling and zero-point motion are left out. Charged cells have Kumagai and Oba's correction, and vertical levels that of Gake et al., both in our own code, with the film's dielectric constants from perturbation theory in r²SCAN, at Γ in one to three of its cells.", "known_error": "In our tests, mostly on vacancies, H and main-group guests in oxides and nitrides, a site's thermodynamic level in HSE06 moved by 0.05 eV in VASP at the same structures (root mean square), by 0.2 in a cell four times as large, and by 0.2 with 60% more starts, which moved a mean of six sites by 0.1. Most hardly moved, and a few by 1 eV or more. Those starts moved HSE06's vertical levels by 0.4 eV, and formation energies in both HSE06 and r²SCAN by 0.2, apart from two sites in Si₃N₄. Where we compared them, HSE06's gaps of such cells lay from about 1.5 eV under measured ones (SiO₂ and AlN) to about 1 over (Nb₂O₅), so whether a level near an edge is in a real film's gap isn't settled.", "check_against_measurements": "In HSE06, eleven vertical levels in amorphous oxides were 0.9 eV from measured absorption, photoemission and detrapping energies (root mean square), which misses our bar of 0.6, though an absorption also has the attraction that these leave out. The error in a change was 1.2 eV, against 2.1 for predicting none. HSE06's thermodynamic levels in two silicate glasses failed against redox potentials in melts: under 80% of pairs were in order, and changes were worse than predicting none. A melt compensates each charge and these cells don't, and the errors follow the defect's charge, by about 1 eV for each unit.", "definitions": "A level is the Fermi level at which two relaxed charges are equal in energy, whatever barrier lies between them. A vertical level keeps the atoms of its first charge, and has no attraction between electron and hole. Each method's edges are its own highest filled and lowest empty levels of the same cell with nothing added. They can be tail states, and they and the film's own traps can lie on the miscoordinated atoms that a fast quench leaves. U is the level at which a charge gains an electron less that at which it loses one. It is given only at sites where every carrier is on or beside the defect, and the spin on the Zr changes in both steps with no bond between anions made or broken, so its mean needn't be the difference of the mean levels. A carrier counts as spread if under about half of it lies in a sphere of 15 atoms' volume. So small a cell can't hold a shallow, hydrogen-like state. A state with no unpaired electron is spin-restricted. Each method has its own state of each charge, which is the lowest that it found, except that one with a spread carrier has to be 0.7 eV lower to count, and one with a carrier trapped elsewhere 0.5 eV. Charges that weren't tried can be lower, as the film itself can trap further carriers. A bond is any contact within 0.45 Å of the covalent radii's sum that no third atom bridges at over 80°. Formation energies have the Fermi level at the method's own valence edge, and exchange atoms with ω-Zr and fcc Al. They leave out what the glass itself gained, where undoing the defect shows a gain. If the Zr held all the change, its formal valence would be the charge plus 3. An atom's spin or share is that in its Voronoi cell.", "charges_tried": ["+1", "0", "−1"], "site": "3 of 6", "place_angstrom": [6.61, 5.69, 11.42], "bonds_of_the_Al_that_was_there_in_r2scan": "O at 1.76, O at 1.76, O at 1.77, O at 1.77 Å", "the_host_cells_atoms_by_number_of_bonds_in_r2scan": {"Al": {"4": 19, "5": 2}, "La": {"6": 5, "7": 14, "8": 1, "9": 1}, "O": {"3": 23, "4": 38, "5": 2}}, "structure_before_relaxing_made_from_the_r2scan_host": {"lattice_angstrom": [[11.332, 0.289, -0.009], [0.288, 11.696, -0.043], [-0.014, -0.048, 11.391]], "positions_angstrom": {"Al1": [4.22, 6.89, 7.41], "Al2": [6.36, 9.76, 7.39], "Al3": [9.14, 10.61, 2.64], "Al4": [6.02, 2.15, 4.17], "Al5": [5.39, 3.03, 1.18], "Al6": [9.27, 9.07, 5.25], "Al7": [6.73, 0.78, 8.24], "Al8": [10.69, 9.24, 0.41], "Al9": [2.46, 10.74, 2.76], "Al10": [7.41, 11.11, 5.25], "Al11": [1.83, 2.21, 9.28], "Al12": [9.64, 5.77, 4.71], "Al13": [2.27, 3.76, 0.57], "Al14": [2.52, 9.67, 0.08], "Al15": [8.37, 2.14, 6.21], "Al16": [7.69, 10.4, 10.29], "Al17": [0.33, 8.42, 3.4], "Al18": [1.83, 5.72, 2.81], "Al19": [10.42, 1.6, 8.35], "Al20": [4.08, 7.48, 1.73], "La21": [7.16, 7.53, 2.71], "La22": [0.74, 7.24, 6.71], "La23": [10.28, 5.28, 1.05], "La24": [4.07, 8.84, 4.82], "La25": [1.41, 10.44, 8.62], "La26": [11.18, 1.09, 0.65], "La27": [5.16, 8.24, 10.09], "La28": [1.58, 6.44, 10.12], "La29": [5.7, 11.02, 2.06], "La30": [7.32, 6.85, 6.57], "La31": [8.86, 7.44, 9.9], "La32": [4.57, 4.0, 8.62], "La33": [3.71, 0.55, 6.22], "La34": [1.33, 3.65, 6.16], "La35": [4.19, 0.34, 10.24], "La36": [10.05, 4.83, 7.87], "La37": [11.36, 0.13, 5.2], "La38": [4.44, 5.01, 4.81], "La39": [2.5, 2.06, 3.14], "La40": [8.19, 2.7, 10.36], "La41": [8.75, 2.63, 3.09], "O42": [0.9, 5.41, 8.15], "O43": [11.14, 5.66, 5.6], "O44": [5.4, 5.62, 7.05], "O45": [6.68, 6.4, 9.81], "O46": [0.99, 8.23, 8.74], "O47": [1.59, 5.32, 1.06], "O48": [2.4, 3.65, 10.2], "O49": [7.17, 2.9, 5.22], "O50": [5.68, 11.31, 8.11], "O51": [2.44, 10.52, 6.48], "O52": [1.12, 2.66, 1.25], "O53": [5.78, 10.42, 5.69], "O54": [2.11, 4.34, 3.9], "O55": [7.66, 9.73, 2.36], "O56": [4.38, 2.38, 4.61], "O57": [1.89, 9.23, 3.41], "O58": [7.91, 9.44, 6.34], "O59": [3.21, 10.84, 1.17], "O60": [9.77, 1.91, 5.15], "O61": [5.22, 8.37, 7.45], "O62": [3.37, 9.92, 9.95], "O63": [4.96, 8.77, 2.56], "O64": [3.75, 3.53, 1.46], "O65": [8.91, 7.47, 4.58], "O66": [0.89, 0.22, 2.89], "O67": [9.0, 2.55, 7.82], "O68": [10.5, 9.46, 2.22], "O69": [1.67, 1.52, 5.32], "O70": [3.71, 6.55, 9.04], "O71": [6.22, 3.98, 11.37], "O72": [3.38, 6.54, 3.02], "O73": [3.4, 4.09, 6.66], "O74": [10.83, 7.5, 11.33], "O75": [9.23, 0.47, 2.06], "O76": [9.17, 9.74, -0.37], "O77": [10.13, 1.41, 10.04], "O78": [1.7, 0.75, 10.23], "O79": [11.07, 11.86, 7.42], "O80": [11.04, 9.12, 5.07], "O81": [8.59, 5.1, 5.97], "O82": [5.89, 6.99, 4.61], "O83": [8.08, 6.33, 0.85], "O84": [9.42, 4.93, 10.08], "O85": [7.49, 0.6, 6.64], "O86": [9.46, 3.07, 0.93], "O87": [0.76, 9.86, 11.37], "O88": [0.43, 2.48, 8.23], "O89": [7.25, 9.23, 8.97], "O90": [6.58, 0.5, 3.95], "O91": [6.18, 2.37, 8.69], "O92": [3.1, 7.04, 6.08], "O93": [3.8, 11.29, 3.76], "O94": [7.56, 0.32, 9.71], "O95": [3.06, 8.03, 0.41], "O96": [5.42, 6.73, 0.87], "O97": [9.02, 10.65, 4.44], "O98": [5.25, 1.35, 0.69], "O99": [0.45, 6.73, 3.13], "O100": [9.46, 4.92, 3.2], "O101": [3.29, 1.79, 8.36], "O102": [9.52, 7.13, 7.76], "O103": [6.15, 10.3, -0.23], "O104": [6.32, 3.06, 2.68], "Zr105": [6.61, 5.69, 11.42]}}, "gap_in_hse06_ev": 5.32, "gap_in_r2scan_ev": 4.25, "levels": [{"charges": "+1/0", "above_valence_edge_in_hse06_ev": 4.51, "below_conduction_edge_in_hse06_ev": 0.82, "above_valence_edge_in_r2scan_ev": 3.67}, {"charges": "0/−1", "above_valence_edge_in_hse06_ev": 5.09, "below_conduction_edge_in_hse06_ev": 0.23, "above_valence_edge_in_r2scan_ev": 4.3}], "vertical_levels": [{"from_charge": "0", "to_charge": "+1", "above_valence_edge_in_hse06_ev": 3.13, "below_conduction_edge_in_hse06_ev": 2.19}, {"from_charge": "−1", "to_charge": "0", "above_valence_edge_in_hse06_ev": 4.23, "below_conduction_edge_in_hse06_ev": 1.1}], "u_by_charge_in_hse06_ev": {"0": 0.59}, "states_in_hse06": [{"charge": "+1", "unpaired_electrons": 0, "lowest_of_the_charges_tried_at_fermi_levels": "below 4.51 eV", "formation_energy_in_r2scan_ev": -3.33, "correction_included_in_hse06_ev": 0.28, "bonds_of_the_added_Zr": "O at 1.96, O at 1.98, O at 2.01, O at 2.07, O at 2.16 Å", "unpaired_electrons_tried_in_either_method": [0], "starts": {"HSE06": 1, "r²SCAN": 8}, "largest_force_ev_per_angstrom": 0.04, "relaxed_positions_of_atoms_that_moved_over_0.15_angstrom": {"Al3": [9.19, 10.58, 2.79], "Al6": [9.35, 8.92, 5.49], "Al12": [9.59, 5.74, 4.91], "Al20": [4.23, 7.5, 1.63], "La23": [10.35, 5.2, 1.31], "La28": [1.55, 6.58, 10.27], "La30": [7.17, 6.95, 6.58], "La31": [9.54, 8.03, 9.29], "La32": [4.37, 3.95, 8.56], "La34": [1.11, 3.5, 6.07], "La36": [9.7, 4.67, 8.17], "La38": [4.28, 5.07, 4.9], "La40": [7.99, 2.35, 10.69], "O42": [-0.05, 5.85, 8.75], "O43": [11.07, 5.61, 5.85], "O45": [7.2, 6.77, 9.48], "O46": [0.71, 8.38, 8.78], "O53": [5.61, 10.5, 5.69], "O56": [4.38, 2.47, 4.75], "O58": [7.66, 9.4, 6.14], "O64": [3.7, 3.26, 1.31], "O67": [8.87, 2.42, 7.88], "O72": [3.53, 6.45, 2.85], "O73": [2.98, 4.37, 6.78], "O76": [9.26, 9.83, -0.46], "O81": [8.54, 5.2, 6.25], "O83": [8.32, 6.33, 1.22], "O84": [8.75, 4.63, 10.31], "O86": [9.47, 3.04, 1.1], "O88": [0.24, 2.59, 8.28], "O89": [7.32, 9.38, 8.83], "O91": [5.94, 2.28, 8.76], "O96": [5.63, 6.92, 0.66], "O97": [9.11, 10.58, 4.59], "O98": [5.58, 1.33, 0.56], "O100": [9.64, 4.76, 3.46], "O101": [3.11, 1.83, 8.26], "O102": [9.69, 8.07, 7.05], "Zr105": [7.17, 5.68, 11.13]}}, {"charge": "0", "unpaired_electrons": 1, "carriers": "on or beside the defect", "lowest_of_the_charges_tried_at_fermi_levels": "above 4.51 eV and below 5.09 eV", "formation_energy_in_r2scan_ev": 0.34, "bonds_of_the_added_Zr": "O at 1.98, O at 2.02, O at 2.08, O at 2.16, O at 2.31 Å", "atoms_with_most_spin": [{"atom": "Zr105", "spin": 0.43}, {"atom": "La27", "spin": 0.15, "from_the_added_atom_angstrom": 3.4, "bonds": "O at 2.42, O at 2.45, O at 2.47, O at 2.53, O at 2.59, O at 2.62, O at 2.67 Å"}], "unpaired_electrons_tried_in_either_method": [1], "starts": {"HSE06": 2, "r²SCAN": 9}, "largest_force_ev_per_angstrom": 0.017, "relaxed_positions_of_atoms_that_moved_over_0.15_angstrom": {"Al6": [9.36, 8.95, 5.45], "Al19": [10.33, 1.59, 8.47], "Al20": [4.21, 7.48, 1.62], "La28": [1.51, 6.55, 10.23], "La31": [9.61, 8.14, 9.2], "La32": [4.4, 3.97, 8.56], "La34": [1.06, 3.52, 6.14], "La36": [9.57, 4.76, 8.23], "La38": [4.25, 5.08, 4.87], "La40": [8.03, 2.25, 10.83], "La41": [8.8, 2.57, 3.23], "O42": [0.0, 5.82, 8.66], "O45": [7.97, 6.43, 9.03], "O46": [0.72, 8.39, 8.73], "O53": [5.62, 10.48, 5.7], "O56": [4.41, 2.49, 4.74], "O58": [7.69, 9.43, 6.22], "O67": [8.88, 2.44, 7.9], "O70": [3.5, 6.68, 8.97], "O72": [3.48, 6.44, 2.82], "O73": [2.96, 4.38, 6.78], "O81": [8.57, 5.21, 6.15], "O83": [8.3, 6.48, 0.95], "O84": [8.8, 4.42, 10.44], "O86": [9.62, 2.99, 1.16], "O88": [0.26, 2.59, 8.34], "O91": [5.94, 2.26, 8.78], "O96": [5.62, 6.93, 0.64], "O97": [9.08, 10.6, 4.57], "O98": [5.5, 1.35, 0.6], "O101": [3.13, 1.82, 8.25], "O102": [9.75, 8.06, 6.96], "Zr105": [7.18, 5.66, 10.88]}}, {"charge": "−1", "unpaired_electrons": 0, "carriers": "on or beside the defect", "lowest_of_the_charges_tried_at_fermi_levels": "above 5.09 eV", "formation_energy_in_r2scan_ev": 4.64, "correction_included_in_hse06_ev": -0.07, "bonds_of_the_added_Zr": "O at 2.01, O at 2.02, O at 2.12, O at 2.25, O at 2.36 Å", "other_minima": [{"uncorrected_energy_over_this_in_hse06_ev": -0.28, "unpaired_electrons": 2, "carriers": "some trapped elsewhere in the film"}], "unpaired_electrons_tried_in_either_method": [0, 2], "starts": {"HSE06": 2, "r²SCAN": 13}, "largest_force_ev_per_angstrom": 0.047, "relaxed_positions_of_atoms_that_moved_over_0.15_angstrom": {"Al6": [9.36, 8.94, 5.45], "Al15": [8.42, 1.99, 6.26], "La28": [1.52, 6.53, 10.23], "La31": [9.62, 8.16, 9.19], "La34": [1.07, 3.53, 6.13], "La36": [9.61, 4.76, 8.19], "La38": [4.25, 5.09, 4.84], "La40": [8.07, 2.27, 10.82], "La41": [8.82, 2.6, 3.21], "O42": [0.07, 5.8, 8.63], "O44": [5.25, 5.62, 6.98], "O45": [8.15, 6.41, 8.98], "O46": [0.7, 8.4, 8.73], "O52": [1.3, 2.52, 1.24], "O53": [5.63, 10.49, 5.71], "O56": [4.43, 2.49, 4.75], "O58": [7.7, 9.43, 6.23], "O67": [8.92, 2.43, 7.89], "O70": [3.41, 6.75, 8.9], "O72": [3.44, 6.45, 2.84], "O73": [2.95, 4.4, 6.77], "O81": [8.56, 5.21, 6.13], "O83": [8.3, 6.58, 0.87], "O84": [8.83, 4.39, 10.39], "O86": [9.68, 3.0, 1.16], "O88": [0.3, 2.58, 8.35], "O91": [5.99, 2.28, 8.77], "O92": [3.09, 7.15, 5.96], "O96": [5.6, 6.91, 0.71], "O97": [9.09, 10.59, 4.58], "O98": [5.4, 1.34, 0.65], "O101": [3.16, 1.79, 8.26], "O102": [9.77, 8.06, 6.95], "Zr105": [7.17, 5.63, 10.85]}}]}